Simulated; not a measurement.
{"material": "amorphous SiO₂/largely crystalline HfO₂ with an oxide layer of 75% Ti and 25% Li", "family": "dipole layers between amorphous silica and largely crystalline hafnia", "design": {"dopant": "Li", "codopant": "Ti", "share": 75}, "added_cations_1e14_per_cm2": {"Li": 1.81, "Ti": 5.44}, "method": "Learned potentials made this structure. NEP89 quenched the two films, and PET-MAD relaxed them, and then, with every mass set to 25 u, melted the middle of the stack at 5000 K, held it at 3200 K for 4.5 ps, cooled it to 1400 K in 9 ps and then to 100 K, and relaxed it. r²SCAN at 500 eV (PAW, Γ point, dipole correction) then relaxed it for up to 12 steps, towards 0.12 eV/Å. Atoms tagged 0 stayed where the potentials put them, and those tagged 2 moved as one body. The undoped stacks' and crystalline oxides' values were calculated beforehand in the DFT code, with the same PAW files. A threshold shift is the vacuum step of a blank, which is the same stack with a layer of HfO₂, less this stack's.", "check_against_measurements": "This method missed its check: for six elements, differences between mean shifts were 0.32 V off, where 0.25 was allowed and predicting no change gives 0.44. That supports a large change's direction, and not its size. The other quantities are unchecked. No measured shift was compared for Li. Measured with Ti alone, in other stacks: about +0.25 V for 1 nm of its oxide (Maeng et al., Applied Physics Letters 96, 082905, 2010).", "limits": "There is no silicon channel, gate metal or fixed charge, and the layer was put at the interface by hand. The potentials have no explicit long-range electrostatics. PET-MAD's energies favour large dipoles more than r²SCAN's do, so it probably exaggerates differences between layers. The slab's free faces can set its gap. The melt's height is fixed by an assumed volume for each oxide, which the added thickness mostly repeats.", "note": "This is one small glass. Its step scatters from glass to glass by 0.6 to 1.2 V, depending on the layer, so only the mean of many is a prediction. A state's shares are as the DFT code divides it among the atoms, and another division would give other shares.", "zero_of_the_shifts": "The blank only adds HfO₂ to HfO₂, which should shift nothing, yet its vacuum step lies 0.26 ± 0.05 V from that of the stack with no layer, for an unknown cause. So the zero of these shifts is unsure by about that much, and those from the blank were mostly more negative than the measured ones.", "threshold_shift_of_all_cells_V": {"mean": -0.454, "standard_error": 0.077, "cells": 128, "mean_from_the_stack_with_no_layer": -0.189}, "r2SCAN": {"vacuum_step_hafnia_less_silica_eV": -0.867, "slab_gap_eV": 2.717, "highest_filled_state_shares": {"O": 0.93, "Si": 0.05, "Hf": 0.0, "Ti": 0.0, "Li": 0.02}, "lowest_empty_state_shares": {"O": 0.22, "Si": 0.01, "Hf": 0.02, "Ti": 0.76, "Li": 0.0}, "threshold_shift_V": -0.752, "largest_force_left_eV_per_angstrom": 0.071, "dopants": {"Li": {"effective_coordination_number": 2.5, "oxygen_bond_angstrom": 1.987, "share_of_its_oxygens_on_Si": 0.86, "share_of_its_oxygens_on_Hf": 0.14}, "Ti": {"effective_coordination_number": 4.5, "oxygen_bond_angstrom": 1.88, "share_of_its_oxygens_on_Si": 0.43, "share_of_its_oxygens_on_Hf": 0.52}}, "Si_O_Si_bridges": 41, "oxygens_on_one_Si": 14, "O_O_bonds": 0}, "structure_from_the_learned_potentials": {"cell_angstrom": [10.5, 10.5, 29.0], "elements": "O O O O O O Si Si O Si Si O Si Si O O O Si O O O O O Si O Si O O O O O O Si O O Si Si Si O Si O O O O Si O O O Si O O Si Si Si O Si O O O Si O Si O O O Si O O O Si O O O Hf O Hf O O Hf O O O O O Hf Hf O O O O O O Hf O Hf O O O O Hf O O O O O O Hf Hf Hf Hf O O Hf O O O Hf Hf O O O Hf O O O Hf Hf Hf O Hf O O O Hf Hf O O Hf O O O O O Hf O Ti O Ti O O O O Li Ti O O O O O Li Ti O Ti O Ti", "tags": "010010110101110000001111100001100101110110010101000011100010001111111111211221122212122212112112111122211112121122222122212122222121121112112111111111111111111111111", "positions_angstrom": [[6.141, 8.973, 7.543], [10.394, 4.144, 11.917], [9.391, 1.949, 9.303], [10.166, 5.298, 6.497], [0.857, 7.696, 10.106], [6.963, 2.756, 8.655], [8.344, 3.199, 9.41], [1.737, 7.23, 11.365], [1.742, 6.793, 5.725], [4.433, 8.577, 10.624], [8.683, 5.002, 7.103], [8.906, 0.356, 11.338], [8.91, 3.664, 12.333], [2.899, 0.034, 14.685], [5.403, 3.307, 6.697], [3.148, 7.397, 7.901], [1.824, 9.548, 8.226], [3.17, 6.574, 6.497], [3.683, 3.306, 8.675], [4.172, 9.455, 9.292], [5.366, 1.539, 15.52], [6.752, 1.052, 12.795], [1.757, 3.818, 13.69], [3.744, 3.22, 10.333], [5.138, 7.211, 10.267], [0.199, 6.823, 6.247], [8.494, 9.266, 6.819], [4.538, 7.1, 5.768], [6.724, 8.22, 5.248], [2.293, 3.172, 11.093], [4.512, 4.563, 10.861], [7.877, 6.436, 6.881], [0.592, 8.653, 8.813], [1.986, 5.644, 11.52], [10.077, 9.801, 9.296], [9.039, 0.423, 9.744], [2.019, 7.589, 14.15], [5.284, 0.177, 16.389], [7.638, 0.006, 9.057], [7.378, 6.171, 12.269], [5.29, 9.553, 11.57], [3.407, 5.007, 6.748], [8.854, 4.558, 8.676], [1.979, 1.308, 15.121], [5.357, 8.448, 6.186], [5.108, 4.613, 14.619], [4.016, 9.436, 6.528], [10.141, 9.606, 16.251], [8.147, 7.855, 6.037], [7.968, 3.675, 6.417], [6.979, 1.038, 6.71], [7.304, 10.127, 7.53], [1.502, 4.189, 12.095], [5.489, 5.657, 10.156], [3.488, 6.864, 14.075], [4.506, 4.257, 7.664], [0.11, 7.644, 7.649], [5.345, 5.358, 8.577], [6.582, 9.709, 16.214], [3.329, 9.028, 7.976], [9.567, 7.525, 5.269], [6.842, 2.643, 7.045], [8.092, 3.296, 10.99], [1.293, 8.239, 17.869], [3.06, 8.152, 11.358], [8.359, 0.837, 12.782], [4.536, 1.899, 10.88], [9.033, 2.276, 13.176], [6.954, 5.569, 10.797], [5.0, 6.237, 14.325], [8.258, 1.157, 15.49], [2.073, 9.19, 14.419], [10.334, 3.726, 23.751], [3.187, 9.43, 18.344], [10.251, 8.052, 19.867], [10.332, 10.417, 22.225], [5.083, 9.299, 21.938], [6.712, 7.766, 19.385], [4.889, 6.911, 19.633], [5.082, 6.577, 21.739], [5.083, 4.047, 21.929], [6.831, 3.728, 23.748], [1.558, 0.224, 18.181], [8.582, 9.302, 21.932], [5.233, 1.497, 19.65], [6.832, 5.166, 22.219], [10.335, 6.533, 23.69], [10.33, 1.284, 23.702], [6.736, 2.853, 19.737], [1.582, 9.297, 21.934], [5.016, 5.468, 18.217], [3.462, 2.671, 19.82], [1.582, 7.825, 23.322], [3.386, 0.118, 20.034], [3.366, 4.153, 18.435], [8.583, 4.052, 21.936], [10.327, 5.422, 20.087], [8.412, 7.842, 15.518], [1.777, 5.442, 18.142], [6.663, 7.756, 17.155], [5.09, 1.326, 21.741], [8.582, 6.579, 21.736], [3.33, 8.973, 23.753], [8.58, 3.528, 18.285], [3.121, 7.995, 19.777], [3.837, 10.009, 15.948], [10.216, 7.493, 16.447], [1.582, 2.578, 23.327], [8.582, 6.841, 19.456], [5.082, 7.826, 23.325], [10.283, 0.28, 20.132], [10.37, 3.304, 16.204], [10.335, 5.164, 22.219], [3.333, 6.53, 23.694], [1.587, 6.574, 21.736], [10.331, 8.974, 23.749], [3.332, 10.411, 22.224], [10.236, 9.691, 18.467], [6.832, 6.534, 23.693], [6.833, 8.975, 23.751], [8.584, 1.332, 21.741], [1.637, 1.609, 19.654], [1.584, 4.045, 21.932], [8.647, 8.417, 17.98], [3.334, 3.724, 23.749], [3.334, 5.163, 22.219], [8.582, 7.829, 23.321], [5.084, 2.58, 23.323], [3.335, 1.282, 23.694], [8.538, 1.829, 19.736], [1.579, 1.325, 21.744], [6.897, 0.369, 20.098], [5.77, 6.882, 15.582], [6.833, 10.417, 22.226], [0.082, 4.2, 18.377], [10.422, 2.774, 19.879], [6.953, 5.349, 20.071], [8.583, 2.579, 23.328], [4.744, 8.162, 17.862], [3.328, 5.424, 20.12], [6.837, 1.284, 23.701], [5.181, 3.09, 17.828], [4.883, 0.366, 17.956], [1.407, 6.844, 19.587], [8.39, 7.332, 12.22], [6.701, 4.424, 18.479], [1.06, 7.611, 12.794], [1.704, 3.08, 15.394], [1.671, 2.936, 18.073], [5.928, 6.458, 13.012], [8.843, 10.032, 13.653], [8.05, 4.824, 13.113], [9.599, 8.506, 12.577], [5.276, 3.302, 15.923], [3.805, 0.501, 13.435], [8.994, 1.004, 17.943], [3.24, 3.66, 16.18], [9.868, 6.094, 17.773], [7.472, 5.945, 17.68], [7.39, 5.203, 15.099], [8.518, 9.778, 15.44], [7.138, 3.584, 16.185], [5.091, 0.728, 12.162], [1.092, 6.836, 15.221], [8.708, 2.452, 16.578]]}, "structure_after_r2SCAN": {"cell_angstrom": [10.5, 10.5, 29.0], "elements": "O O O O O O Si Si O Si Si O Si Si O O O Si O O O O O Si O Si O O O O O O Si O O Si Si Si O Si O O O O Si O O O Si O O Si Si Si O Si O O O Si O Si O O O Si O O O Si O O O Hf O Hf O O Hf O O O O O Hf Hf O O O O O O Hf O Hf O O O O Hf O O O O O O Hf Hf Hf Hf O O Hf O O O Hf Hf O O O Hf O O O Hf Hf Hf O Hf O O O Hf Hf O O Hf O O O O O Hf O Ti O Ti O O O O Li Ti O O O O O Li Ti O Ti O Ti", "tags": "010010110101110000001111100001100101110110010101000011100010001111111111211221122212122212112112111122211112121122222122212122222121121112112111111111111111111111111", "positions_angstrom": [[6.141, 8.973, 7.543], [10.417, 4.36, 11.905], [9.391, 1.949, 9.303], [10.166, 5.298, 6.497], [0.873, 7.743, 10.127], [6.963, 2.756, 8.655], [8.349, 3.203, 9.402], [1.732, 7.426, 11.447], [1.742, 6.793, 5.725], [4.407, 8.66, 10.669], [8.683, 5.002, 7.103], [8.91, 0.427, 11.347], [8.924, 3.875, 12.288], [2.957, 0.419, 14.746], [5.403, 3.307, 6.697], [3.148, 7.397, 7.901], [1.824, 9.548, 8.226], [3.17, 6.574, 6.497], [3.683, 3.306, 8.675], [4.172, 9.455, 9.292], [5.425, 2.035, 15.564], [6.778, 1.237, 12.75], [1.806, 4.121, 13.707], [3.72, 3.274, 10.338], [4.943, 7.211, 10.319], [0.199, 6.823, 6.247], [8.494, 9.266, 6.819], [4.538, 7.1, 5.768], [6.724, 8.22, 5.248], [2.27, 3.345, 11.099], [4.56, 4.566, 10.872], [7.877, 6.436, 6.881], [0.592, 8.653, 8.813], [2.042, 5.854, 11.598], [10.077, 9.801, 9.296], [9.04, 0.421, 9.749], [2.073, 7.972, 14.207], [5.34, 0.695, 16.459], [7.638, 0.006, 9.057], [7.406, 6.401, 12.242], [5.309, 9.632, 11.584], [3.407, 5.007, 6.748], [8.854, 4.558, 8.676], [2.057, 1.703, 15.171], [5.357, 8.448, 6.186], [5.203, 5.141, 14.774], [4.016, 9.436, 6.528], [10.238, 10.168, 16.348], [8.147, 7.855, 6.037], [7.968, 3.675, 6.417], [6.979, 1.038, 6.71], [7.304, 10.127, 7.53], [1.525, 4.397, 12.109], [5.463, 5.711, 10.158], [3.56, 7.296, 14.111], [4.506, 4.257, 7.664], [0.11, 7.644, 7.649], [5.345, 5.358, 8.577], [6.657, 10.252, 16.305], [3.329, 9.028, 7.976], [9.567, 7.525, 5.269], [6.842, 2.643, 7.045], [8.102, 3.442, 10.961], [1.388, 8.828, 17.96], [3.008, 8.409, 11.425], [8.388, 1.044, 12.75], [4.47, 1.923, 10.855], [9.072, 2.478, 13.104], [6.93, 5.768, 10.799], [5.092, 6.735, 14.388], [8.386, 1.67, 15.552], [2.116, 9.581, 14.454], [10.442, 4.394, 23.848], [3.27, 10.035, 18.437], [10.356, 8.681, 19.97], [10.44, 11.084, 22.322], [5.191, 9.966, 22.035], [6.796, 8.344, 19.437], [4.958, 7.545, 19.728], [5.19, 7.244, 21.836], [5.191, 4.714, 22.026], [6.938, 4.394, 23.845], [1.645, 0.827, 18.294], [8.69, 9.969, 22.03], [5.322, 2.103, 19.73], [6.94, 5.832, 22.316], [10.443, 7.2, 23.788], [10.438, 1.95, 23.799], [6.822, 3.47, 19.828], [1.69, 9.964, 22.031], [5.124, 6.066, 18.347], [3.57, 3.312, 19.909], [1.69, 8.492, 23.42], [3.5, 0.764, 20.121], [3.451, 4.763, 18.517], [8.691, 4.719, 22.034], [10.439, 6.047, 20.188], [8.526, 8.361, 15.651], [1.871, 6.047, 18.226], [6.743, 8.296, 17.222], [5.198, 1.993, 21.838], [8.69, 7.246, 21.833], [3.437, 9.64, 23.85], [8.678, 4.108, 18.341], [3.2, 8.64, 19.894], [3.903, 10.479, 16.035], [10.347, 8.063, 16.562], [1.69, 3.245, 23.424], [8.683, 7.465, 19.554], [5.19, 8.493, 23.422], [10.373, 0.917, 20.222], [10.49, 3.798, 16.269], [10.443, 5.83, 22.316], [3.441, 7.197, 23.792], [1.695, 7.241, 21.834], [10.439, 9.641, 23.847], [3.44, 11.078, 22.322], [10.322, 10.291, 18.571], [6.94, 7.2, 23.791], [6.941, 9.642, 23.848], [8.692, 1.999, 21.839], [1.731, 2.229, 19.753], [1.692, 4.712, 22.03], [8.735, 9.013, 18.076], [3.442, 4.391, 23.847], [3.441, 5.83, 22.317], [8.69, 8.496, 23.418], [5.192, 3.246, 23.421], [3.443, 1.949, 23.791], [8.63, 2.455, 19.825], [1.686, 1.992, 21.841], [6.992, 0.999, 20.186], [5.836, 7.484, 15.6], [6.941, 11.084, 22.323], [0.159, 4.799, 18.485], [10.507, 3.405, 19.991], [7.12, 5.957, 20.158], [8.691, 3.246, 23.425], [4.82, 8.745, 17.957], [3.408, 6.071, 20.202], [6.945, 1.952, 23.799], [5.274, 3.686, 17.901], [4.956, 0.962, 18.018], [1.506, 7.454, 19.679], [8.462, 7.526, 12.155], [6.802, 5.029, 18.583], [1.078, 7.865, 12.875], [1.784, 3.486, 15.449], [1.752, 3.546, 18.197], [6.018, 6.804, 13.05], [8.886, 10.354, 13.745], [8.062, 5.037, 13.055], [9.56, 8.714, 12.777], [5.37, 3.793, 16.02], [3.893, 0.785, 13.484], [9.08, 1.589, 18.037], [3.289, 4.104, 16.235], [9.96, 6.702, 17.906], [7.568, 6.5, 17.716], [7.446, 5.656, 15.128], [8.603, 10.305, 15.558], [7.242, 4.062, 16.224], [5.119, 0.832, 12.149], [1.173, 7.283, 15.344], [8.812, 2.98, 16.647]]}, "run_times": ["melt and quench of 2 cells with the learned potential PET-MAD, 64 runs (165 atoms): 2,270 to 5,485 s each on 4 vCPUs (AMD EPYC, Intel Xeon).", "r²SCAN relaxation, 128 runs (165 atoms): 124 to 843 s each on 16 vCPUs (AMD EPYC, Intel Xeon).", "HSE06 single point, 4 runs (165 atoms): 485 to 1,230 s each on 16 vCPUs (AMD EPYC, Intel Xeon)."]}